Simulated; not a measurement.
{"formula": "C12H17N3O2", "space_group": "P-1", "property": "band gap", "method": {"name": "HSE06, without phonons or spin–orbit coupling, but for the values that name the coupling", "program": "dft", "known_error": ""}, "notes": ["Coordinates of k are in the reciprocal axes of the conventional cell."], "values": {"band_gap_eV": 3.68, "gap_type": "direct", "valence_top_at": "zone-boundary point k = (0.5, −0.5, 0)", "conduction_bottom_at": "zone-boundary point k = (0.5, −0.5, 0)", "least_direct_gap_eV": 3.68, "band_gap_with_spin_orbit_eV": 3.68}, "structure": {"cell": {"a": 7.968, "b": 9.766, "c": 9.917, "alpha": 115.08, "beta": 102.29, "gamma": 109.38}, "sites": [["C", "2i", 0.0848, 0.3952, 0.0775], ["C", "2i", 0.155, 0.214, 0.1787], ["C", "2i", 0.1742, 0.2846, 0.0839], ["C", "2i", 0.2321, 0.032, 0.2743], ["C", "2i", 0.209, 0.8272, 0.4708], ["C", "2i", 0.2083, 0.7422, 0.564], ["C", "2i", 0.2441, 0.1123, 0.1754], ["C", "2i", 0.2645, 0.6211, 0.5367], ["C", "2i", 0.2714, 0.5475, 0.6344], ["C", "2i", 0.3427, 0.4364, 0.6165], ["C", "2i", 0.3629, 0.3686, 0.7214], ["C", "2i", 0.3638, 0.1612, 0.0006], ["H", "2i", 0.0261, 0.3664, 0.9533], ["H", "2i", 0.03, 0.6199, 0.8782], ["H", "2i", 0.0708, 0.2349, 0.2505], ["H", "2i", 0.0593, 0.7898, 0.3973], ["H", "2i", 0.1022, 1.0127, 0.2996], ["H", "2i", 0.1986, 0.5299, 0.1534], ["H", "2i", 0.1621, 0.7836, 0.6633], ["H", "2i", 0.2316, 0.9093, 0.2115], ["H", "2i", 0.2216, 0.5882, 0.7313], ["H", "2i", 0.2836, 0.9673, 0.553], ["H", "2i", 0.295, 0.3469, 0.8922], ["H", "2i", 0.2809, 0.7928, 0.3891], ["H", "2i", 0.3131, 0.5797, 0.4389], ["H", "2i", 0.3598, 0.1151, 0.3919], ["H", "2i", 0.3959, 0.3958, 0.5224], ["H", "2i", 0.4802, 0.1921, 0.8461], ["H", "2i", 0.4671, 0.9383, 0.0871], ["O", "2i", 0.2838, 0.4059, 0.8272], ["O", "2i", 0.4488, 0.282, 0.7096], ["N", "2i", 0.2782, 0.2585, -0.005], ["N", "2i", 0.3466, 0.0845, 0.0862], ["N", "2i", 0.472, 0.1395, 0.9153]], "relaxed_in": "r²SCAN+rVV10", "starting_structure": "a measured one from the Crystallography Open Database"}, "ground_state": {"method": "r²SCAN+rVV10", "program": "dft", "energy_above_hull_meV_per_atom": 141, "band_gap_eV": 2.85, "magnetic_order": "none"}, "notes_on_the_results": {"notes": ["Spin–orbit coupling doesn't change the gap in r²SCAN on this structure, and so is taken not to change HSE06's.", "The remaining notes are on the crystal's structure and ground state.", "Its volume ends 8% smaller than in the measured structure from which it began. The calculation leaves out thermal and zero-point expansion."]}, "run_times": {"this_property": ["HSE06 single point with band energies (68 atoms, 18 k-points, bands at 7 k-points): 39 s on 32 vCPUs (Intel Xeon).", "r²SCAN single point, 2 runs (68 atoms): 7 s (18 k-points) and 14 s (80 k-points) on 16 vCPUs (AMD EPYC).", "r²SCAN single point with band energies, 3 runs (68 atoms, 18 k-points): from 9 s (bands at 15 k-points) to 21 s (bands at 81 k-points) on 16 vCPUs (AMD EPYC), summing to 42 s.", "r²SCAN+SOC single point with band energies (68 atoms, 18 k-points, with a search for the band edges over many further k-points): 17 s on 16 vCPUs (AMD EPYC).", "Together these used 42 vCPU-minutes.", "Of these, the runs added for a study of the band edges with spin–orbit coupling (methods run: r²SCAN, r²SCAN+SOC) used 21 vCPU-minutes.", "A calculation may also rest on runs that weren't added for it."]}}